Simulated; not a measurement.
{"formula": "ZrSe2", "space_group": "P-3m1", "property": "relaxed structure and ground state", "method": {"name": "MS2", "program": "VASP 6.6.1", "in_general": "The crystal is relaxed with density functional theory in VASP, a plane-wave PAW code, using MS2, a meta-GGA functional, with spin. DFT starts from a learned potential's guess (PET-MAD or PET-OMat) where that lies near the starting structure, and from the starting structure too where the guess goes far. A few collinear magnetic orders are tried wherever a moment survives, and the relaxation keeps the starting symmetry unless such an order lowers it. All this is at 0 K, for perfectly ordered crystals, without zero-point energy, spin–orbit coupling, a Hubbard U or long-range dispersion forces. VASP gives the energies, forces and stresses, and our own optimiser moves the atoms and the cell, with the stress corrected for the finite cutoff. In our tests, runs on one structure settled in states up to 0.17 eV per atom apart, and volumes were up to 8% too small."}, "values": {"volume_Å3_per_atom": 26.72, "density_g_per_cm3": 5.16, "formation_energy_eV_per_atom": -1.43, "band_gap_eV": 0.6, "least_direct_gap_eV": 1.37, "magnetic_order": "none"}, "structure": {"cell": {"a": 3.783, "c": 6.467}, "sites": [["Zr", "1a", 0, 0, 0], ["Se", "2d", "1/3", "2/3", 0.2434]], "relaxed_in": "MS2", "starting_structure": "a calculated one from the Materials Project", "before_relaxation": {"space_group": "P-3m1", "cell": {"a": 3.811, "c": 6.4}, "sites": [["Zr", "1a", 0, 0, 0], ["Se", "2d", "1/3", "2/3", 0.2441]]}}, "notes_on_the_results": {"notes": ["Relaxed ZrSe₂: space group P-3m1, 3 atoms in the primitive cell, 26.72 Å³ per atom, 5.16 g/cm³", "Neighbours: Zr has 6 Se at 2.69 Å [ZrSe₆ octahedron]. Se has 3 Zr at 2.69 Å. The shortest Zr–Zr distance is 3.78 Å.", "The strongest bonds, judged by their lengths, form layers, and the shortest contact between those is Se–Se at 3.97 Å.", "Formation energy: −1.430 eV per atom, from hcp Zr (space group P6_3/mmc) and trigonal Se (space group P3_121).", "Magnetism: no moments survive from a start with parallel spins.", "Band gap (MS2): 0.60 eV, indirect, from Γ to L. The least direct gap is 1.37 eV, at Γ."]}, "run_times": {"this_calculation": ["VASP, MS2 single point, 2 runs (3 atoms): 32 s (288 k-points) and 33 s (75 k-points, spin-polarised, light settings) on 4 vCPUs (AMD EPYC).", "The learned potential PET-OMat, finite-difference Hessian to precondition DFT's relaxation, 2 runs (3 atoms): 10 to 11 s each on 4 vCPUs (AMD EPYC).", "VASP, MS2 relaxation, 2 runs (3 atoms): 1.8 min (288 k-points, 3 steps) and 2.3 min (144 k-points, 4 steps) on 4 vCPUs (AMD EPYC).", "VASP, MS2 single point with band energies (3 atoms, 288 k-points, bands at 235 k-points): 1.8 min on 4 vCPUs (AMD EPYC).", "Together these used 29 vCPU-minutes."]}}